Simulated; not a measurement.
{"formula": "K4MgCdSn2", "space_group": "P-6m2", "property": "plasma frequency and Fermi velocity", "method": {"name": "r²SCAN", "program": "The DFT code and BoltzTraP2 26.3.1", "known_error": "In our tests on 28 metals, its plasma frequencies missed the measured ones by 13% in the median and were mostly too high, most of all in the magnets Fe and FeSn, at 1.7 and 2.6 times the measured."}, "notes": ["The remaining notes are on the crystal's structure and ground state.", "The ground state's two gaps alone don't show whether spin–orbit coupling has inverted the bands."], "caution": "Some of these results are doubtful; see the notes after them.", "structure": {"cell": {"a": 5.238, "c": 12.176}, "sites": [["K", "2g", 0, 0, 0.3388], ["K", "2h", "1/3", "2/3", 0.165], ["Mg", "1e", "2/3", "1/3", 0], ["Cd", "1f", "2/3", "1/3", 0.5], ["Sn", "1a", 0, 0, 0], ["Sn", "1d", "1/3", "2/3", 0.5]], "relaxed_in": "r²SCAN", "starting_structure": "a calculated one from the Open Quantum Materials Database"}, "values": {"plasma_frequency_eV": null, "rms_fermi_velocity_1e5_m_per_s": null, "resistivity_times_mean_free_path_1e-16_ohm_m2": null}, "ground_state": {"method": "r²SCAN", "program": "dft", "energy_above_hull_meV_per_atom": 23, "magnetic_order": "none"}, "notes_on_the_results": {"notes": ["BoltzTraP2 interpolated the bands from 960 irreducible k-points. The sums over the Fermi surface are at 300 K, without spin–orbit coupling. The plasma frequency is Drude's, unscreened. All electrons are taken to have one mean free path λ, which isn't calculated. Correlations that make electrons heavier are left out. The figures below failed a check, so they are only a guide, and aren't given as values.", "The plasma frequency is 0.52 eV in the ab plane and 0.04 along c, with a root mean square of 0.42. The root-mean-square velocity is 5.02 × 10⁵ m/s. On their own k-mesh, these sums have 0.010 states per eV and atom at the Fermi level.", "The resistivity times λ is 1400 × 10⁻¹⁶ Ω m² in the ab plane and 80000 along c, with a harmonic mean of 2000. A product of over 999 isn't given as a value, since it is only rough, and the k-mesh's noise can make it far too low.", "With under 0.02 states per eV and atom at the Fermi level the sums are unsure, since the k-meshes may miss or misjudge such small pockets of carriers. The valence and conduction bands overlap by next to nothing, if at all, so the number of carriers depends strongly on the temperature.", "A plasma frequency under 0.2 eV may be mostly the k-mesh's noise.", "The remaining notes are on the crystal's structure and ground state.", "The ground state's bands, in r²SCAN, touch or overlap only slightly, and that functional can close a real gap."]}, "run_times": {"this_property": ["r²SCAN single point with band energies (8 atoms, 256 k-points, bands at 36 k-points): 26 s on 4 vCPUs (Intel Xeon).", "r²SCAN single point with band energies, 8 runs (8 atoms, 256 k-points): from 6 s (bands at 84 k-points) to 42 s (bands at 960 k-points) on 16 vCPUs, summing to 2.4 min.", "BoltzTraP2, band interpolation and Boltzmann transport, 5 runs (8 atoms, 6 bands): from 3 s (84 irreducible k-points) to 10 s (960 irreducible k-points) on 4 vCPUs (Intel Xeon), summing to 26 s.", "Together these used 41 vCPU-minutes."]}}